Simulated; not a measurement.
{"formula": "Sc4MgAgAl2", "space_group": "R-3m", "property": "relaxed structure and formation energy", "method": {"name": "r²SCAN", "program": "dft", "known_error": "On alloys and other crystals with few anions or none in our tests, it missed measured formation enthalpies by 0.05 eV per atom and volumes by 1.5% on average. Its competing phases and elements may have used any of our builds. Put on one zero, their energies agreed within 0.13 meV per atom in nine of ten, but about one magnetic run in fifty ended in another state."}, "notes": ["A learned potential took the relaxation's first steps, and DFT finished it. No distortion of lower symmetry was looked for, except any that an order of spins or orbitals brings, so the crystal may be unstable against one.", "The hull is built from a list of measured and predicted phases of these elements, in the same method. Most of those were relaxed by a learned potential and then loosely by DFT, which in a few left the potential's cell as it was.", "In our tests the cohesive energies of 22 transition metals missed by 0.4 eV per atom on average, and a compound carries its elements' errors in proportion.", "The states at the Fermi level are averaged over about 0.1 eV.", "A label such as Sc1 counts that element's sites, in the structure's order.", "The formation energy is relative to hcp Sc (ferromagnetic in r²SCAN, unlike the real metal; the moments lower that metal by about 40 meV per Sc atom), hcp Mg, fcc Ag and fcc Al.", "Our list of phases has no other structure of this formula, so none was compared."], "structure": {"cell": {"a": 4.863, "c": 23.875}, "sites": [["Sc", "6c", 0, 0, 0.1283], ["Sc", "6c", 0, 0, 0.3788], ["Mg", "3a", 0, 0, 0], ["Ag", "3b", 0, 0, 0.5], ["Al", "6c", 0, 0, 0.2542]], "relaxed_in": "r²SCAN", "before_relaxation": {"source": "a calculated one from the Alexandria database", "space_group": "R-3m", "cell": {"a": 4.872, "c": 23.926}, "sites": [["Sc", "6c", 0, 0, 0.1276], ["Sc", "6c", 0, 0, 0.3781], ["Mg", "3a", 0, 0, 0], ["Ag", "3b", 0, 0, 0.5], ["Al", "6c", 0, 0, 0.2536]]}}, "values": {"formation_energy_eV_per_atom": -0.339, "energy_above_hull_meV_per_atom": 6, "cohesive_energy_eV_per_atom": 3.82, "band_gap_eV": 0.0, "states_at_fermi_level_per_eV_per_atom": 0.73, "unenhanced_sommerfeld_coefficient_mJ_per_K2_per_mol_of_atoms": 1.71, "density_g_per_cm3": 3.73, "volume_Å3_per_atom": 20.38, "magnetic_order": "none", "dimensions_of_bonding": 3, "is_polar": false, "nearest_neighbours_Å": {"Sc–Ag": 2.89, "Sc–Al": 2.92, "Sc–Mg": 3.01}, "neighbours": {"Sc1": "3 Ag at 2.95 Å, 4 Al (1 at 3.01 and 3 at 3.04 Å), 1 Mg at 3.06 Å and 6 Sc (3 at 3.35 and 3 at 3.43 Å)", "Sc2": "1 Ag at 2.89 Å, 4 Al (3 at 2.92 and 1 at 2.98 Å), 3 Mg at 3.01 Å and 6 Sc (3 at 3.43 and 3 at 3.55 Å)", "Mg": "8 Sc (6 at 3.01 and 2 at 3.06 Å) and 6 Al at 3.38 Å", "Ag": "8 Sc (2 at 2.89 and 6 at 2.95 Å) [cube]", "Al": "8 Sc at 2.92 to 3.04 Å and 3 Mg at 3.38 Å"}, "shortest_distances_of_other_pairs_Å": {"Ag–Al": 3.5}, "lowest_mixture_of_other_formulas": [{"formula": "Sc2Al", "space_group": "P6_3/mmc", "share_of_atoms": 0.375, "formation_energy_eV_per_atom": -0.376, "structure_is_from": "the Materials Project"}, {"formula": "Sc3MgAl2", "space_group": "P-3m1", "share_of_atoms": 0.375, "formation_energy_eV_per_atom": -0.37, "structure_is_from": "our own calculations"}, {"formula": "ScMgAg2", "space_group": "Fm-3m", "share_of_atoms": 0.25, "formation_energy_eV_per_atom": -0.263, "structure_is_from": "the Materials Project"}], "energy_above_that_mixture_meV_per_atom": 6}, "notes_on_the_results": {"notes": ["The relaxed crystal is itself among the listed phases, one from Alexandria.", "No lower state came from starting with parallel or opposed spins."]}, "run_times": {"relaxation_and_ground_state": ["The learned potential PET-MAD, first guess at the structure, which DFT may not use (8 atoms): 16 s on 4 vCPUs (AMD EPYC).", "r²SCAN single point, 16 runs: from 6 s (8 atoms, 196 k-points, light settings) to 24 s (16 atoms, 98 k-points, spin-polarised, light settings) on 4 vCPUs (AMD EPYC), summing to 3.9 min.", "r²SCAN relaxation (8 atoms, 256 k-points, 4 steps): 14 s on 4 vCPUs (AMD EPYC).", "r²SCAN single point with band energies (8 atoms, 256 k-points, bands at 154 k-points): 7 s on 16 vCPUs (AMD EPYC).", "Together these used 19 vCPU-minutes."]}}